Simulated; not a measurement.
{"property": "adsorption energy", "adsorbate": "NH", "adsorbate_name": "imidogen", "adsorbate_formula": "HN", "surface": "bare TiN(100)", "series": ["Adsorption of NHx on bare TiN(100), changing the number of H", "Adsorption of NH on the metals, nitrides and oxides that meet in selective deposition, changing the surface"], "definition": "The energy of the slab with one adsorbate, less those of the relaxed clean slab and the free adsorbate, so that a negative one means binding. It has no zero-point, thermal or spin–orbit term.", "method": "Plane-wave PAW DFT, with a dipole correction and Gaussian smearing of 0.2 eV, extrapolated to none. r²SCAN+rVV10 relaxed the slabs at a cutoff of 570 eV with a shifted 2×2 mesh, and their energies are single points with a Γ-centred 3×3 mesh. rev-vdW-DF2, vdW-DF2 and RPBE each relaxed the lowest structure and its references again, with no search of its own (so a looser form may be lower in it) and with the slab scaled to its own lattice, at 510 eV (570 for vdW-DF2). The free adsorbate is in a box, at Γ with 0.01 eV of smearing. The DFT code's cutoffs are the middle of a smooth edge, and its single points have its search for lower electronic states. The slab's runs have no spin, and that with the adsorbate was tested for a magnetic state.", "slab": "The slab was cut from the bulk crystal, with 4 atomic layers. The lowest 2 are held at the bulk's places. Its cell has 52 Ti and 52 N, and one adsorbate on one side, which is 0.86 per nm².", "search": "The learned potential PET-MAD with D3 and another learned potential proposed poses from 208 starts and 24 further moves. DFT took a few steps in 7 trials, and went on to relax 2. The search was for the whole molecule, and didn't look for its reactions, whose products may lie much lower. Starts were put in contact, so a barrier may lie between the gas and a structure here.", "known_errors": "Against 5 measured energies of small molecules on RuO₂, IrO₂ and TiN, r²SCAN+rVV10 failed our check. It missed them by 0.47 eV on average (41% of their mean), mostly binding too strongly. The other methods' errors in the energies were 31% in rev-vdW-DF2, 17% in vdW-DF2 and 36% in RPBE. Against the RPA on its own structures, on Cu, Ru, Mo and TiN, r²SCAN+rVV10 bound molecules more strongly by 0.42 eV on average (44%, in 38 cases), and atoms and radicals by 0.45 eV (12%, in 17). rev-vdW-DF2 did so by 21% and 13%. In 70 random cases, two searches that were at least as thorough as this one differed by over 0.05 eV in five (by up to 1.2 eV, or about 50%), and in a sixth only one of them found a minimum with the molecule whole. So a lower structure is missed in a few per cent or more. In 25 cases, 1.3 to 2 times the area moved the energy by 0.02 eV on average (1%), and 0.19 at most. On ten metallic faces two more held layers moved CO's and O's energies by 0.06 eV on average (2%), and by 0.13 at most. ", "doubts": ["Some of these results are doubtful; see the notes after them."], "adsorption_energy_eV": {"r²SCAN+rVV10": -3.97, "rev-vdW-DF2": -3.96, "vdW-DF2": -4.06, "RPBE": -3.61}, "agreement": "The 4 functionals agree on the sign. They span 0.45 eV, or 11% of r²SCAN+rVV10's value.", "in_r²SCAN+rVV10": {"geometry": {"about": "A bond here is a distance within 0.4 Å of the sum of two covalent radii, or 0.3 Å with H.", "binding": "Its N is bonded to 1 Ti of the surface. Within the slab 1 Ti–N bond opened.", "bonds_to_the_surface": {"adsorbate N to surface Ti (which had 5 N among its neighbours)": {"ang": [1.71], "bond_index_ICOBI": [2.05]}}, "height_of_its_lowest_N_over_the_outermost_N_and_Ti_ang": 2.23, "its_most_changed_bonds_free_and_adsorbed_ang": {"N–H": [[1.04, 1.012]]}, "largest_move_in_the_slab_but_for_H_ang": {"Ti": 0.61}, "shortest_distance_to_its_periodic_images_ang": 10.77}, "parts_of_the_energy_eV": {"straining_the_slab": 1.69, "straining_the_adsorbate": 0.02, "joining_the_two_in_those_shapes": -5.68}, "rVV10's_term_within_the_whole_eV": -0.06, "bader_charges_e": {"net_on_the_adsorbate's_atoms": -0.89, "at_its_closest_bonds_before_and_after": {"adsorbate N": [-0.32, -1.26], "surface Ti (which had 5 N among its neighbours)": [1.84, 1.98]}}, "dipole_of_the_free_adsorbate_debye": 1.52, "work_function_clean_and_covered_eV": [2.78, 3.2], "d_band_centre_of_the_clean_site_from_the_fermi_level_eV": {"Ti": 0.83}, "moments_muB": {"free_adsorbate": 2.0, "clean_slab": 0.0, "slab_with_the_adsorbate": 0.0, "of_which_on_the_adsorbate_by_hirshfeld": 0.0}, "vibrations": {"about": "Harmonic and unscaled. The slab is fixed but for atoms bonded to the adsorbate (unless 6.5 or more times as heavy as their partner), so some modes are partly the slab's. The zero-point change is with all of it fixed. The adsorbed list has only modes with over 12% of their kinetic energy on the adsorbate. Modes against the surface are rough, and those under 100 cm⁻¹ aren't listed.", "free_per_cm": [3262], "adsorbed_per_cm": [3574, 911, 478, 478, 269, 269, 188, 139, 139], "change_of_zero_point_energy_on_adsorption_eV": 0.15}, "other_relaxed_structures": [{"binding": "Its N is bonded to 2 Ti of the surface.", "closest_bonds": ["adsorbate N to surface Ti (which had 5 N among its neighbours), 2.03 Å", "adsorbate N to surface Ti (which had 5 N among its neighbours), 2.03 Å"], "energy_from_the_same_zero_eV": -3.33}], "structure": {"about": "In Å, from the slab's nearest atom, with z along the outward normal.", "cell_ang": [[10.77, 0.0, 0.0], [0.0, 10.77, 0.0], [0.0, 0.0, 23.0]], "adsorbate": ["N 0.00 0.00 1.71", "H 0.00 0.00 2.72"], "nearest_atoms_of_the_slab": ["Ti 0.00 0.00 0.00", "N 0.42 -2.09 -0.50", "N -2.09 -0.42 -0.50", "N 2.09 0.42 -0.50", "N -0.42 2.09 -0.50", "Ti -1.65 -2.48 -0.61", "Ti 2.48 -1.65 -0.61", "Ti -2.48 1.65 -0.61", "Ti 1.65 2.48 -0.61", "N 0.00 0.00 -2.61"]}}, "as_the_other_functionals_relaxed_it": {"rev-vdW-DF2": {"lattice_longer_by_percent": 0.1, "bond_from_its_N_to_Ti_ang": 1.72}, "vdW-DF2": {"lattice_longer_by_percent": 2.5, "bond_from_its_N_to_Ti_ang": 1.73}, "RPBE": {"lattice_longer_by_percent": 1.2, "bond_from_its_N_to_Ti_ang": 1.72}}, "orbital_levels_from_the_vacuum_eV": {"about": "An empty level within 1.2 eV of the vacuum is left out.", "r²SCAN+rVV10": {"free_adsorbate": {"highest_filled": -8.48, "lowest_empty": -3.37}}}, "notes_on_the_results": {"doubts": ["In r²SCAN+rVV10, the DFT code gave the warning density_in_vacuum for the slab with the adsorbate.", "In rev-vdW-DF2, the DFT code gave the warning density_in_vacuum for the slab with the adsorbate."]}, "runs_below": "They are those on the slab with its adsorbate, and any that ran out of memory. The references' had like inputs, and are left out with their warnings. The first steps were stopped after six on purpose, which the DFT code can call a failure.", "run_times": ["relaxations with a learned potential, and not DFT (106 atoms): 17 s on one shared H100.", "search for poses with the learned potential PET-MAD-S 1.6.0 and D3 (106 atoms): 265 s on 16 vCPUs (AMD EPYC).", "r²SCAN+rVV10 first steps from several poses in the DFT code, 2 runs (106 atoms): 441 to 451 s each on 8 vCPUs (AMD EPYC, Intel Xeon).", "r²SCAN+rVV10 forces at displaced structures, for vibrations, in the DFT code (106 atoms): 1,532 s on 8 vCPUs (AMD EPYC).", "r²SCAN+rVV10 single point (106 atoms): 1,248 s on 16 vCPUs (AMD EPYC).", "r²SCAN+rVV10 single point (106 atoms): 450 s on 8 vCPUs (AMD EPYC).", "rev-vdW-DF2 relaxation (106 atoms): 93 s on 8 vCPUs (AMD EPYC).", "rev-vdW-DF2 single point (106 atoms): 128 s on 8 vCPUs (AMD EPYC).", "vdW-DF2 relaxation (106 atoms): 159 s on 8 vCPUs (AMD EPYC).", "vdW-DF2 single point (106 atoms): 104 s on 8 vCPUs (AMD EPYC).", "RPBE relaxation (106 atoms): 71 s on 8 vCPUs (AMD EPYC).", "RPBE single point (106 atoms): 143 s on 8 vCPUs (Intel Xeon)."]}